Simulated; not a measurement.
{"material": "amorphous B₅₃Si₄₇ oxide", "family": "silicate glasses and oxynitrides", "design": {"base": "B", "second": "Si", "second_percent": 47, "third": null, "third_percent": 0, "fourth": null, "fourth_percent": 0, "nitrogen": 0}, "nominal_atomic_percent": {"B": 19.38, "O": 63.44, "Si": 17.18}, "method": "One cell of this glass, which learned potentials quenched from the melt and DFT then relaxed. One cell's values scatter about the glass's. Springs kept the hot anions from pairing. So fast a quench leaves more disorder than a real glass has, and the composition may really crystallise or unmix. VASP then calculated the cells in r²SCAN+rVV10 at one k-point, without spin. A cell counts as relaxed if no force is over 0.15 eV/Å. A learned potential proposes how the ions follow a strain or a field, and directions in which it slides are pinned. That can leave one cell's modulus a fifth too high. The moduli are Voigt's averages, an upper bound. Neighbours are counted within 1.32 times the cation's usual distance to its three nearest anions, and their means are over the cations. The mean bond length averages each kind of bond's median. The formation energy is from the elements' crystals and molecules, whose runs had their own cutoff and k-meshes, with no correction. The electrons' responses are plain r²SCAN's. The spectrum is of independent electrons on a finer mesh, with the empty bands raised by HSE06's shift. Tauc's line is fitted where α is 30,000 to 200,000 per cm, and no gap is given where it ends well below the cells' lowest transitions. The index is at 633 nm, from ε∞ in a finite field, with that spectrum's dispersion.", "check_against_measurements": {"summary": "Against measurements on dense films and bulk glasses of oxides and oxynitrides, this method's mean error, and its root-mean-square error in a change, were: density 1% low and 5% (45 cases); Young's modulus 18% low and 21% (29 cases); index 1% high and 3% (34 cases); dielectric constant κ 3% low and 37% (76 cases); Tauc gap 13% low and 23% (31 cases, and 1 with no value). Over amorphous materials of all sorts, they were 1% high and 2% for 50 bond lengths, and 1% high and 13% for 53 coordination numbers. No formation energy or thermal conductivity was compared.", "properties": {"density": {"bar": "met", "least_change_taken_as_resolved": "12%"}, "Young's modulus": {"bar": "missed, with an error in a change of 21% (23% among films), against a bar of 11% and 64% for predicting no change", "least_change_taken_as_resolved": "26%"}, "refractive index": {"bar": "missed, with an error in a change of 4.1% among films, against a bar of 3.5% and 19% for predicting no change", "least_change_taken_as_resolved": "7%"}, "dielectric constant κ": {"bar": "missed, with an error in a change of 37% (45% among films), against a bar of 15% and 90% for predicting no change", "least_change_taken_as_resolved": "57%"}, "Tauc gap": {"bar": "missed, with an error in a change of 23%, against a bar of 9% and 39% for predicting no change", "least_change_taken_as_resolved": "26%"}, "mean bond length": {"bar": "missed, with an error in a change of 2.7% among films, against a bar of 2% and 22% for predicting no change", "least_change_taken_as_resolved": "4%"}, "mean coordination number": {"bar": "missed, with an error in a change of 13% (15% among films), against a bar of 10% and 69% for predicting no change", "least_change_taken_as_resolved": "17%"}}}, "atoms_in_the_cell": {"B": 18, "O": 61, "Si": 17}, "density_g_per_cm3": 2.177, "youngs_modulus_gpa": 45.789, "mean_coordination": 3.486, "mean_bond_length_angstrom": 1.509, "formation_energy_ev_per_atom": -2.744, "bulk_modulus_gpa": 36.125, "shear_modulus_gpa": 17.765, "failures": [], "structure_from_the_learned_potential": {"cubic_cell_side_angstrom": 10.787, "positions_angstrom": {"B": [[5.21, 3.191, 1.789], [2.758, 6.046, 1.185], [1.429, 1.883, 0.7], [8.694, 7.401, 0.298], [6.47, 3.477, 5.35], [9.186, 6.466, 6.855], [5.889, 10.209, 4.263], [8.145, 9.351, 3.64], [0.831, 8.971, 4.343], [6.425, 4.853, 8.894], [2.997, 5.079, 4.997], [10.764, 8.963, 9.047], [5.251, 8.134, 5.192], [9.757, 4.983, 2.676], [0.406, 5.144, 0.665], [2.164, 2.955, 5.693], [4.936, 0.89, 2.582], [6.774, 8.531, 0.951]], "O": [[9.024, 10.043, 6.03], [1.49, 5.57, 1.365], [7.376, 2.776, 4.602], [2.032, 8.686, 3.764], [9.601, 8.424, 0.533], [0.374, 5.218, 10.077], [4.49, 7.792, 4.104], [5.449, 4.547, 2.049], [9.625, 9.537, 8.562], [9.493, 2.707, 7.837], [3.266, 9.405, 10.741], [5.108, 0.708, 7.45], [9.591, 6.3, 2.982], [5.432, 8.536, 0.891], [5.691, 9.406, 5.337], [7.404, 3.954, 8.628], [6.457, 4.845, 5.362], [3.903, 2.888, 8.423], [3.621, 5.501, 0.269], [3.018, 1.991, 6.196], [4.956, 3.076, 0.433], [9.801, 5.675, 7.787], [7.345, 1.353, 8.75], [10.084, 4.74, 1.364], [0.552, 10.264, 4.661], [5.639, 7.246, 6.13], [9.229, 9.681, 2.84], [5.554, 2.85, 6.163], [7.1, 9.724, 7.834], [7.48, 7.365, 0.941], [0.899, 9.781, 9.579], [5.543, 10.428, 9.79], [8.917, 6.493, 10.122], [4.892, 0.165, 3.746], [9.625, 0.322, 0.6], [0.263, 7.629, 8.964], [8.103, 8.113, 4.21], [1.648, 0.534, 0.768], [2.319, 2.705, 0.037], [6.127, 5.235, 10.175], [7.133, 10.261, 3.679], [5.718, 5.427, 7.894], [8.583, 2.072, 2.26], [0.879, 3.138, 6.133], [9.221, 6.08, 5.559], [0.277, 2.385, 1.225], [2.461, 6.113, 4.304], [9.541, 4.009, 3.606], [3.187, 7.055, 1.987], [0.148, 0.791, 6.864], [9.625, 1.487, 4.64], [8.555, 7.637, 7.188], [7.423, 9.743, 0.944], [2.852, 0.682, 9.236], [8.898, 2.643, 10.44], [3.894, 5.274, 6.016], [4.717, 0.322, 1.376], [5.151, 2.231, 2.731], [2.584, 3.814, 4.714], [10.745, 7.969, 4.655], [1.195, 2.581, 8.611]], "Si": [[8.777, 2.589, 3.801], [8.559, 9.24, 7.378], [9.022, 9.786, 1.234], [10.211, 0.256, 5.523], [0.208, 2.322, 7.38], [5.429, 5.666, 6.335], [2.641, 2.287, 9.271], [9.406, 7.127, 4.348], [2.147, 10.451, 10.274], [8.295, 2.646, 8.935], [3.023, 7.426, 3.546], [5.035, 4.748, 0.437], [4.765, 9.901, 0.306], [9.529, 1.91, 0.946], [4.416, 2.11, 7.033], [6.266, 0.177, 8.458], [10.253, 6.248, 9.23]]}}, "structure_relaxed_by_dft": {"cubic_cell_side_angstrom": 10.792, "positions_angstrom": {"B": [[5.177, 3.24, 1.788], [2.743, 6.064, 1.136], [1.427, 1.885, 0.725], [8.701, 7.385, 0.303], [6.475, 3.435, 5.356], [9.164, 6.472, 6.85], [5.949, 10.249, 4.281], [8.193, 9.391, 3.634], [0.839, 8.961, 4.337], [6.426, 4.881, 8.885], [2.993, 5.069, 4.971], [10.772, 8.947, 9.08], [5.27, 8.142, 5.14], [9.764, 4.97, 2.676], [0.39, 5.136, 0.644], [2.148, 2.963, 5.696], [4.951, 0.938, 2.613], [6.791, 8.522, 0.981]], "O": [[9.043, 10.044, 6.04], [1.469, 5.607, 1.324], [7.386, 2.74, 4.606], [2.022, 8.674, 3.721], [9.614, 8.409, 0.535], [0.348, 5.178, 10.055], [4.507, 7.861, 4.035], [5.372, 4.613, 2.034], [9.649, 9.544, 8.572], [9.48, 2.682, 7.854], [3.282, 9.421, 0.016], [5.076, 0.677, 7.479], [9.607, 6.291, 2.98], [5.448, 8.556, 0.948], [5.749, 9.4, 5.322], [7.41, 3.982, 8.637], [6.433, 4.806, 5.348], [3.893, 2.867, 8.435], [3.589, 5.502, 0.21], [3.022, 2.008, 6.187], [4.982, 3.103, 0.414], [9.774, 5.665, 7.776], [7.3, 1.383, 8.76], [10.089, 4.728, 1.363], [0.569, 10.252, 4.681], [5.616, 7.215, 6.059], [9.283, 9.714, 2.832], [5.578, 2.8, 6.188], [7.117, 9.752, 7.855], [7.486, 7.349, 0.947], [0.894, 9.736, 9.672], [5.559, 10.426, 9.831], [8.92, 6.486, 10.12], [4.958, 0.225, 3.785], [9.63, 0.322, 0.561], [0.253, 7.609, 8.958], [8.132, 8.138, 4.17], [1.653, 0.537, 0.815], [2.328, 2.706, 0.062], [6.117, 5.277, 10.163], [7.197, 10.318, 3.7], [5.714, 5.429, 7.871], [8.583, 2.051, 2.26], [0.875, 3.149, 6.175], [9.187, 6.095, 5.55], [0.258, 2.384, 1.216], [2.523, 6.123, 4.263], [9.543, 3.992, 3.604], [3.196, 7.068, 1.934], [0.164, 0.789, 6.875], [9.653, 1.481, 4.644], [8.549, 7.649, 7.198], [7.454, 9.729, 0.967], [2.826, 0.664, 9.272], [8.871, 2.651, 10.451], [3.877, 5.217, 6.014], [4.749, 0.348, 1.413], [5.111, 2.295, 2.745], [2.524, 3.82, 4.691], [10.756, 7.959, 4.666], [1.179, 2.559, 8.65]], "Si": [[8.786, 2.568, 3.802], [8.57, 9.251, 7.395], [9.061, 9.789, 1.225], [10.234, 0.251, 5.533], [0.2, 2.316, 7.41], [5.408, 5.645, 6.312], [2.634, 2.275, 9.299], [9.416, 7.13, 4.336], [2.141, 10.44, 10.331], [8.274, 2.657, 8.944], [3.048, 7.443, 3.493], [5.016, 4.781, 0.406], [4.782, 9.919, 0.354], [9.518, 1.906, 0.936], [4.411, 2.091, 7.044], [6.251, 0.175, 8.484], [10.246, 6.228, 9.216]]}}, "run_times": ["melt and quench on the learned potential PET-MAD-S 1.6 (with VASP's single points, to correct its pressure), 4 runs (101 to 104 atoms): 3,390 to 3,725 s each on 4 vCPUs (Intel Xeon).", "r²SCAN+rVV10 relaxation in VASP, 6 runs (96 to 104 atoms): 247 to 1,153 s each on 16 vCPUs (AMD EPYC, Intel Xeon).", "r²SCAN response to a field in VASP, 4 runs (101 to 104 atoms): 919 to 1,781 s each on 16 vCPUs (AMD EPYC).", "r²SCAN response to a field in VASP (again, by damped steps, as the Born charges had missed their sum rule), 3 runs (101 to 104 atoms): 1,245 to 2,632 s each on 16 vCPUs (AMD EPYC, Intel Xeon).", "r²SCAN+rVV10 force constants in VASP, 4 runs (101 to 104 atoms): 441 to 637 s each on 16 vCPUs (AMD EPYC, Intel Xeon).", "r²SCAN+rVV10 elastic constants in VASP, 6 runs (96 to 104 atoms): 636 to 1,100 s each on 16 vCPUs (AMD EPYC, Intel Xeon).", "HSE06 levels in VASP, 4 runs (101 to 104 atoms): 143 to 245 s each on 16 vCPUs (AMD EPYC).", "r²SCAN optical spectrum in VASP, 4 runs (101 to 104 atoms): 465 to 765 s each on 16 vCPUs (AMD EPYC, Intel Xeon).", "melt and quench on the learned potential PET-MAD-S 1.6, 2 runs (96 to 104 atoms): 4,275 to 4,568 s each on 4 vCPUs (AMD EPYC)."]}